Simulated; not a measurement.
{"formula": "AgCoO2", "space_group": "P6_3/mmc", "property": "point defect", "of": {"defect": "Sr on Ag's site"}, "method": {"name": "HSE06 supercell at one k-point, with the atoms held where r²SCAN left them after a search in PBEsol, and corrected for its size", "program": "VASP 6.6.1, with our DFT code for the band gap and the permittivities, and pydefect 0.10.1 for the correction"}, "notes": ["Charges from +1 to −1 were calculated, in a supercell of 96 atoms whose images lie 9.9 Å apart. There, at one mean-value k-point, away from Γ, VASP relaxed seven defect structures with PBEsol, and then, with r²SCAN, the best at each charge that the defect held. A relaxation stops, often at its first step in the second functional, once it is predicted to gain under 4 meV more in the first or 8 meV in the second, and that gain is counted. One that runs out of steps may have up to 50 meV left. The size correction (after Kumagai and Oba) uses a static permittivity of 11.3 to 13.0 by axis.", "Only the nearest neighbours are listed, so longer bonds may be left out. The host's Co may turn high-spin beside a defect, which wasn't sought, so lower states may have been missed.", "HSE06 may make the gap of a non-magnetic compound of Co far too wide, as it does pyrite's by over 1 eV, so levels may lie nearer one edge or both than is given.", "The remaining notes are on the crystal's structure and ground state.", "r²SCAN puts Cu's and Ag's filled d levels too high, so such a compound's gap is typically 0.8 to 1.5 eV too narrow, and can close."], "caution": "Some of these results are doubtful; see the notes after them.", "structure": {"cell": {"a": 2.859, "c": 12.282}, "sites": [["Ag", "2c", "1/3", "2/3", 0.25], ["Co", "2a", 0, 0, 0], ["O", "4f", "1/3", "2/3", 0.0778]], "relaxed_in": "r²SCAN", "starting_structure": "a calculated one from the Materials Project"}, "values": {"host_band_gap_eV": 2.76, "stable_charges": null, "transition_levels": [{"charges": "+1/0", "above_valence_band_eV": null, "below_conduction_band_eV": null}]}, "ground_state": {"method": "r²SCAN", "program": "our DFT code", "energy_above_hull_meV_per_atom": 0, "magnetic_order": "none"}, "notes_on_the_results": {"notes": ["VASP then ran HSE06 on two of the defect's structures and on the perfect cell, with the atoms held. Those are the states that were stable in r²SCAN or might become so, and the hybrid hasn't tested any other charge. The valence-band top is the perfect cell's highest level, moved by r²SCAN's step from its k-point to the true top, and the gap of 2.8 eV is HSE06's by our DFT code.", "The study in r²SCAN has these doubts. At a charge of 0 no state was found that holds the electron tightly, but it may well trap itself on Co, so that charge's energy and levels aren't settled. The hybrid ran only on its structures, so a level beside a charge of 0 isn't settled here either.", "As the Fermi level rises through the gap, the defect's charge seems to go from +1 to 0. (+1/0) is shallow: no deeper state of its electron was found, and a hydrogen-like model with a calculated band mass of 0.62 free-electron masses binds it by roughly 0.055 eV. No negative state was found to be stable in the gap.", "Counting from the valence-band top, the study from r²SCAN's energies, in the same gap, has (+1/0) shallow, about 0.055 eV from the conduction-band bottom by a hydrogen-like model. Not all of that study's levels are settled.", "At a charge of +1, it has 2 O at 2.25 Å, where Ag had 2 O at 2.12 Å.", "In HSE06 some of the charge is in a band at a charge of 0, so that state is left out.", "This method can miss carriers that trap themselves on low-spin Co in its oxides, so it may miss one on Co here, and a shallow level may in truth be deep. At a charge of −1 the extra electrons spread widely from each of the search's usual starting structures that settled in PBEsol, whose conduction band lies too low. So two distorted starting structures were relaxed again at a k-point where that band lies 0.35 eV higher. None gave a settled structure with those electrons localised in the gap. A DX centre isn't ruled out.", "These further numbers aren't settled. A state at a charge of 0 isn't counted, since some of the charge is in a band. If it is counted, then by HSE06's own states, at +1 and 0, (+1/0) lies 0.07 eV below the conduction-band bottom. The energy of so spread an electron depends on the cell. At its one k-point, the perfect crystal's lowest empty level lies 0.25 eV above the conduction-band bottom, and the electron gains up to 0.13 eV by exchange with itself."], "on_the_method": {"known_error": "Twenty donors' levels were 0.13 eV from measured ones on average, but the eight deeper than 0.1 eV were 0.3 off and the worst 1.2."}}, "run_times": {"this_property": ["Our DFT code, r²SCAN single point (8 atoms, 128 k-points): 3 s on 4 vCPUs (AMD EPYC 9R45).", "Our DFT code, HSE06 single point with band energies (8 atoms, 300 k-points, bands at 4 k-points): 50 s on 16 vCPUs (Intel Xeon).", "Our DFT code, r²SCAN single point with band energies (8 atoms, 300 k-points, bands at 4 k-points): 6 s on 4 vCPUs (Intel Xeon).", "Our DFT code, r²SCAN DFPT Γ-point phonons, permittivity and Born charges with their ground state (8 atoms, 363 k-points, further k-points of its own for the field's response): 21 s on 16 vCPUs (AMD EPYC).", "pydefect, finite-size charge corrections, 7 runs: 2 to 3 s each on 4 vCPUs, summing to 15 s.", "Its runs, timed or not, include those on the perfect crystal, and the semilocal search for the defect's structures."]}}